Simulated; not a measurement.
{"formula": "V4Cr3Ru2", "space_group": "P-3m1", "property": "orbital make-up of the electronic states", "method": {"name": "r²SCAN, with Löwdin's projections of the states", "program": "our DFT code", "known_error": "In our tests on 61 crystals, our DFT code and VASP agreed within 0.05 eV on a centre and 1 point on a share nine times in ten, but another choice of orbitals often changes a share by 10 to 60% of itself, and typically moves a centre by 0.1 eV, or by 0.3 for an early metal's d and 0.7 for a metal's p."}, "notes": ["Our DFT code projects the states on free atoms' orbitals, made orthogonal by Löwdin's method, and our own script averages over energy, so counts and shares are approximate.", "A shell's centre is the mean energy of the middle 80% of its filled states, over all its element's atoms, and its marks are the means around their 10% and 90% points. Its count includes its share of the bonds, so a formally empty shell has one too.", "Energies are from the Fermi level, and states are counted down to −12 eV, or −17 for V 3d and Cr 3d. A shell may have gaps between its marks, so its centre is a mean and needn't be a level. Weight in a distant band can pull a mark far out, and the centre too.", "Densities of states are of both spins, and are converged to about 5%, except beside narrow peaks and in dips. Those at the Fermi level are averaged over about 0.1 eV, so beside a steep edge they take in its tail.", "The rest of the states lies in shells that aren't named, such as most elements' outer s, or in no orbital, as between the atoms. Most metals' empty p shells aren't projected on, so their neighbours' counts and shares take in part of that weight.", "The remaining notes are on the crystal's structure and ground state.", "r²SCAN puts the magnetic metals Cr, Fe and Co too low in energy beside many of their compounds, so one that has been made can seem unstable, most of all where that element is among its competing phases.", "r²SCAN can give a metal moments that are too large, or that the real one lacks, and can choose the wrong order."], "values": {"filled_shells": {"V 3d": {"electrons_per_atom": 3.9, "centre_eV": -2.16, "lower_mark_eV": -4.3, "upper_mark_eV": -0.6}, "Cr 3d": {"electrons_per_atom": 5.1, "centre_eV": -2.21, "lower_mark_eV": -4.1, "upper_mark_eV": -1.0}, "Ru 4d": {"electrons_per_atom": 7.3, "centre_eV": -3.52, "lower_mark_eV": -4.7, "upper_mark_eV": -1.8}}, "states_at_the_fermi_level_per_eV_per_atom": 0.34, "mean_states_per_eV_per_atom_in_ranges_from_the_fermi_level": {"−1.5 to 0 eV": 0.93, "−0.3 to 0 eV": 0.4, "0 to 0.3 eV": 0.39, "0 to 1.5 eV": 1.19}, "shares_at_the_fermi_level_percent": {"V 3d": 47, "Cr 3d": 19, "Ru 4d": 12, "the rest": 22}, "states_at_the_fermi_level_per_eV_per_atom_of_its_element": {"V 3d": 0.36, "Cr 3d": 0.2, "Ru 4d": 0.18}}, "structure": {"cell": {"a": 4.197, "c": 7.783}, "sites": [["V", "2c", 0, 0, 0.3343], ["V", "2d", "1/3", "2/3", 0.1098], ["Cr", "1a", 0, 0, 0], ["Cr", "2d", "1/3", "2/3", 0.4432], ["Ru", "2d", "1/3", "2/3", 0.7811]], "relaxed_in": "r²SCAN", "starting_structure": "a calculated one from the Alexandria database"}, "ground_state": {"method": "r²SCAN", "program": "our DFT code", "energy_above_hull_meV_per_atom": 49, "magnetic_order": "antiferromagnetic"}, "notes_on_the_results": {"notes": ["Within 1.5 eV of the Fermi level the density of states, per eV and atom and averaged over about 0.1 eV, is highest (2.08) at +1.30 eV. Within 1.5 eV of the Fermi level it is lowest (0.33) at −0.05 eV."]}, "run_times": {"this_property": ["Our DFT code, r²SCAN single point with density of states (18 atoms, 300 k-points, 1,620-point k-mesh for the density of states, spin-polarised): 1.8 min on 16 vCPUs (Intel Xeon)."]}}